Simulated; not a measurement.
{"formula": "FePd3", "space_group": "Pmmn", "property": "plasma frequency and Fermi velocity", "method": {"name": "r²SCAN", "program": "The DFT code and BoltzTraP2 26.3.1", "known_error": "In our tests on 28 metals, its plasma frequencies missed the measured ones by 13% in the median and were mostly too high, most of all in the magnets Fe and FeSn, at 1.7 and 2.6 times the measured."}, "notes": ["BoltzTraP2 interpolated the bands from 5400 irreducible k-points. The sums over the Fermi surface are at 300 K, without spin–orbit coupling. The plasma frequency is Drude's, unscreened. All electrons are taken to have one mean free path λ, which isn't calculated. Correlations that make electrons heavier are left out.", "These are the figures of the magnetic order that is given, and can change much with that order.", "The remaining notes are on the crystal's structure and ground state.", "r²SCAN puts the magnetic metals Cr, Fe and Co too low in energy beside many of their compounds, so one that has been made can seem unstable, most of all where that element is among its competing phases.", "r²SCAN can give a metal moments that are too large, or that the real one lacks, and can choose the wrong order."], "caution": "The crystal's structure or ground state is in some doubt; see the notes after the results.", "structure": {"origin_choice": 2, "cell": {"a": 4.412, "b": 5.508, "c": 4.734}, "sites": [["Fe", "2a", 0.25, 0.25, 0.1709], ["Pd", "2b", 0.25, 0.75, 0.1633], ["Pd", "4e", 0.25, 0.001, 0.6715]], "relaxed_in": "r²SCAN", "starting_structure": "a calculated one from the Alexandria database"}, "values": {"plasma_frequency_eV": 4.67, "rms_fermi_velocity_1e5_m_per_s": 5.54, "resistivity_times_mean_free_path_1e-16_ohm_m2": 15.4, "lowest_plasma_frequency_eV": 4.34, "highest_plasma_frequency_eV": 4.96, "resistivity_times_mean_free_path_along_best_axis_1e-16_ohm_m2": 13.7, "resistivity_times_mean_free_path_along_worst_axis_1e-16_ohm_m2": 17.8, "spin_polarisation_of_current_percent": 67}, "ground_state": {"method": "r²SCAN", "program": "dft", "energy_above_hull_meV_per_atom": 12, "magnetic_order": "ferromagnetic"}, "notes_on_the_results": {"notes": ["The plasma frequency is 4.96 eV along b, 4.68 along a and 4.34 along c, with a root mean square of 4.67.", "The resistivity times λ is 13.7 × 10⁻¹⁶ Ω m² along b, 15.1 along a and 17.8 along c, with a harmonic mean of 15.4.", "The mean plasma frequency is 4.26 eV for the majority spin and 1.90 eV for the minority spin, which add in squares. In these sums the two spins have 0.14 and 0.25 states per eV and atom, with root-mean-square velocities of 8.53 and 2.80 × 10⁵ m/s. With one relaxation time, the current's spin polarisation is 67%, in favour of the majority spin.", "The remaining notes are on the crystal's structure and ground state.", "Another structure of this formula, one from the Materials Project in space group Pm-3m, lies 10 meV per atom below the crystal."]}, "run_times": {"this_property": ["r²SCAN single point with band energies, 25 runs (8 atoms, 784 k-points, spin-polarised): from 20 s (bands at 320 k-points) to 46 s (bands at 450 k-points) on 16 vCPUs (AMD EPYC), summing to 12 min.", "BoltzTraP2, band interpolation and Boltzmann transport, 4 runs (8 atoms): from 32 s (12 bands, 728 irreducible k-points) to 46 s (12 bands, 1,980 irreducible k-points) on 4 vCPUs (AMD EPYC), summing to 2.4 min.", "BoltzTraP2, band interpolation and Boltzmann transport (8 atoms, 12 bands, 5,400 irreducible k-points): 2.9 min on 32 vCPUs (AMD EPYC).", "Together these used 4.9 vCPU-hours."]}}